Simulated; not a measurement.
{"formula": "IrSiS", "space_group": "P2_1/c", "property": "point defect", "of": {"defect": "As on S's site"}, "method": {"name": "HSE06 supercell at one k-point, with the atoms held where r²SCAN left them after a search in PBEsol, and corrected for its size", "program": "VASP 6.6.1, with our DFT code for the band gap and the permittivities, and pydefect 0.10.1 for the correction"}, "notes": ["Charges from +1 to −1 were calculated, in a supercell of 72 atoms whose images lie 11.2 Å apart. There, at one mean-value k-point, away from Γ, VASP relaxed eight defect structures with PBEsol, and then, with r²SCAN, the best at each charge that the defect held. A relaxation stops, often at its first step in the second functional, once it is predicted to gain under 4 meV more in the first or 8 meV in the second, and that gain is counted. One that runs out of steps may have up to 50 meV left. The size correction (after Kumagai and Oba) uses a static permittivity of 15.9 to 17.2 by axis.", "This method has missed carriers that trap themselves on low-spin Co in its oxides, so it may miss one on Ir here, and a level near a band edge may in truth be deeper.", "Only the nearest neighbours are listed, so longer bonds may be left out.", "The remaining notes are on the crystal's structure and ground state.", "The gap in r²SCAN is typically 20 to 30% too narrow, by our tests."], "caution": "Some of these results are doubtful; see the notes after them.", "values": {"host_band_gap_eV": 1.81, "stable_charges": [0, -1], "transition_levels": [{"charges": "0/-1", "above_valence_band_eV": null, "below_conduction_band_eV": null}]}, "structure": {"cell": {"a": 5.861, "b": 5.896, "c": 5.954, "beta": 111.6}, "sites": [["Ir", "4e", 0.2283, 0.005, 0.2079], ["Si", "4e", 0.1606, 0.1304, 0.8164], ["S", "4e", 0.3392, 0.6126, 0.1355]], "relaxed_in": "r²SCAN", "starting_structure": "a guess, made by putting other elements into another crystal's structure, and relaxing or resizing it with learned potentials"}, "ground_state": {"method": "r²SCAN", "program": "our DFT code", "energy_above_hull_meV_per_atom": 0, "magnetic_order": "none"}, "notes_on_the_results": {"notes": ["VASP then ran HSE06 on two of the defect's structures and on the perfect cell, with the atoms held. Those are the states that were stable in r²SCAN or might become so, and the hybrid hasn't tested any other charge. The valence-band top is the perfect cell's highest level, moved by r²SCAN's step from its k-point to the true top, and the gap of 1.8 eV is HSE06's by our DFT code. These values leave out spin–orbit coupling, which narrows the ground state's gap by 0.08 eV.", "A carrier is widely spread in the hybrid. In so small a cell its exchange with itself and the size correction then make its level too deep, so that isn't settled. In our tests such acceptors came out 0.15 to 0.35 eV deeper than measured.", "As the Fermi level rises through the gap, the defect's charge goes from 0 to −1. (0/−1) isn't settled, and came out 0.43 eV above the valence-band top and 1.38 eV below the conduction-band bottom. No positive state was found to be stable in the gap.", "Counting from the valence-band top, the study from r²SCAN's energies, in the same gap, has (0/−1) at 0.25 eV.", "At a charge of −1, it has 1 Si at 2.34 Å and 3 Ir at 2.49 Å, where S had 1 Si at 2.27 Å and 3 Ir at 2.44 to 2.48 Å. At a charge of 0, with one unpaired electron, it has 1 Si at 2.34 Å and 3 Ir at 2.47 to 2.51 Å, where S had 1 Si at 2.27 Å and 3 Ir at 2.44 to 2.48 Å.", "At a charge of 0 a carrier has a wide orbital, which in so small a cell gains up to 0.11 eV too much by exchange with itself, so it may be bound that much less."], "on_the_method": {"known_error": "Only two deep acceptors' levels were checked, which were 0.06 and 0.13 eV deeper than measured."}}, "run_times": {"this_property": ["Our DFT code, r²SCAN single point (12 atoms, 48 k-points): 5 s on 4 vCPUs (AMD EPYC).", "Our DFT code, HSE06 single point with band energies (12 atoms, 80 k-points, bands at 7 k-points): 2.7 min on 16 vCPUs (Intel Xeon).", "Our DFT code, r²SCAN single point with band energies (12 atoms, 96 k-points, bands at 4 k-points): 16 s on 4 vCPUs (Intel Xeon).", "Our DFT code, r²SCAN DFPT Γ-point phonons, permittivity and Born charges with their ground state (12 atoms, 128 k-points, further k-points of its own for the field's response): 1.7 min on 16 vCPUs (AMD EPYC).", "pydefect, finite-size charge corrections, 9 runs: 2 to 3 s each on 4 vCPUs, summing to 19 s.", "Its runs, timed or not, include those on the perfect crystal, and the semilocal search for the defect's structures."]}}